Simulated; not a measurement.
{"material": "Ir(111) on BN(110) (zinc blende structure)", "family": "metal films on covalent crystals", "design": {"metal": "Ir(111)", "substrate": "cBN(110)"}, "interface": "Ir(111) on BN(110) (zinc blende structure)", "metal_structure": "fcc", "model": "A clean film on a clean face, at 0 K. It is strained to a common cell with at least six of its atoms to a layer, and never to a smaller one or a multiple of that, even where the two lattices match, so it usually meets the face at many different sites. The work of adhesion is the work to part them, or twice the metal's surface energy if that is less. The contact angle follows from it by the Young–Dupré equation.", "method": "r²SCAN+rVV10 with PAW at 450 eV, in the DFT code. The learned potential PET-MAD searched for the face's reconstruction and the film's placing, and DFT relaxed the lowest that it found, with the ceramic's lower half held and the film's outer layers rigid. There is no dipole correction. Each material's crystal and surface energy, and an insulator's band edges, were calculated once beforehand, and aren't among this design's timed runs.", "check_against_measurements": {"summary": "This method failed its check. The work of adhesion was compared with published wetting, mostly read at second hand. Nearly all is of liquid drops, whose works were divided by 0.78, the median ratio of the liquids' measured tensions to the calculated surface energies. On 27 pairs, changes were 0.65 J/m² off, where 0.45 was allowed and predicting none gives 0.61, and the values were 0.7 J/m² too high on average, perhaps because the measured faces were oxidised. Changes of metal on one crystal were 0.44 off, against 0.70, and changes of crystal 0.92, against 0.36. The angle was not scored, and the height and the barrier are unchecked. Only six of the listed crystals were compared, and no film of Sb, Bi or a compound.", "properties": {}}, "known_limit": "The work to part is the strained film's, while the metal's surface energy is the unstrained one. The contact angle, the cap on the work of adhesion and any interface energy therefore mix the two, and may be biased where the strain changes the film's area by over 5%, as it does in this cell. The size of that bias wasn't calculated.", "work_of_adhesion_J_per_m2": 2.04, "work_to_part_J_per_m2": 2.04, "work_to_part_before_sides_relax_J_per_m2": 3.48, "work_to_part_by_PET_MAD_J_per_m2": 1.24, "given_back_as_sides_relax_J_per_m2": {"film": 0.3, "ceramic": 1.14}, "contact_angle_degrees": 107, "metal_surface_energy_J_per_m2": 2.91, "ceramic_surface_energy_mean_of_both_faces_J_per_m2": 3.31, "first_layer_above_highest_ceramic_atom_angstrom": 1.95, "first_layer_to_nearest_ceramic_atom": {"Ir–B": {"least_angstrom": 2.15, "mean_angstrom": 2.4, "film_atoms": 11, "film_atoms_near_the_least": 8, "near_means_within_angstrom": 0.35}, "Ir–N": {"least_angstrom": 2.09, "mean_angstrom": 2.33, "film_atoms": 11, "film_atoms_near_the_least": 8, "near_means_within_angstrom": 0.35}}, "in_the_top_angstrom_of_a_cell_of_the_bare_face": "1 N and 1 B", "area_angstrom2": 73.6, "film_principal_strains": [0.0585, -0.0073], "angle_as_laid_between_film_shortest_in_plane_bond_and_face_shortest_repeat_degrees": 13.3, "k_mesh": [4, 3, 1], "electron_barrier_with_HSE06_edges_eV": 3.31, "ceramic_HSE06_gap_on_its_mesh_eV": 5.8, "barrier_range_over_the_middle_atoms_eV": 0.29, "barrier_definition": "The bulk's HSE06 conduction edge, lined up on the electrostatic potential at the slab's middle atoms, less the slab's r²SCAN+rVV10 Fermi level. The range is the span of those atoms' line-ups. That span is between single sites of a thin, relaxed slab, and isn't the mean's error. In 173 test designs the innermost atoms alone moved the mean by at most about 0.25 eV.", "bulk_HSE06_and_r2SCAN_edges_seconds_on_16_CPUs": 7, "structure_relaxed_by_PET_MAD": {"cell_angstrom": [[0.0, 7.213, 0.0], [-10.201, 0.0, 0.0], [0.0, 0.0, 27.207]], "elements": ["B", "B", "B", "B", "B", "B", "B", "B", "N", "N", "N", "N", "N", "N", "N", "N", "B", "B", "B", "B", "B", "B", "B", "B", "N", "N", "N", "N", "N", "N", "N", "N", "B", "B", "B", "B", "B", "B", "B", "B", "N", "N", "N", "N", "N", "N", "N", "N", "B", "B", "B", "B", "B", "B", "B", "B", "N", "N", "N", "N", "N", "N", "N", "N", "B", "B", "B", "B", "B", "B", "B", "B", "N", "N", "N", "N", "N", "N", "N", "N", "B", "B", "B", "B", "B", "B", "B", "B", "N", "N", "N", "N", "N", "N", "N", "N", "B", "B", "B", "B", "B", "B", "B", "B", "N", "N", "N", "N", "N", "N", "N", "N", "Ir", "Ir", "Ir", "Ir", "Ir", "Ir", "Ir", "Ir", "Ir", "Ir", "Ir", "Ir", "Ir", "Ir", "Ir", "Ir", "Ir", "Ir", "Ir", "Ir", "Ir", "Ir", "Ir", "Ir", "Ir", "Ir", "Ir", "Ir", "Ir", "Ir", "Ir", "Ir", "Ir", "Ir", "Ir", "Ir", "Ir", "Ir", "Ir", "Ir", "Ir", "Ir", "Ir", "Ir"], "positions_angstrom": [[-6.375, 1.615, 5.712], [-6.375, 5.222, 5.712], [-3.825, 1.615, 5.712], [-3.825, 5.222, 5.712], [-1.275, 1.615, 5.712], [-1.275, 5.222, 5.712], [-8.925, 1.615, 5.712], [-8.925, 5.222, 5.712], [-7.65, 0.953, 5.5], [-7.65, 4.559, 5.5], [-5.1, 0.953, 5.5], [-5.1, 4.559, 5.5], [-2.55, 0.953, 5.5], [-2.55, 4.559, 5.5], [-10.201, 0.953, 5.5], [-10.201, 4.559, 5.5], [-7.651, 7.201, 6.72], [-7.651, 3.594, 6.72], [-5.1, 7.201, 6.72], [-5.1, 3.594, 6.72], [-2.55, 7.201, 6.72], [-2.55, 3.594, 6.72], [-10.201, 7.201, 6.72], [-10.201, 3.594, 6.72], [-6.375, 2.718, 6.745], [-6.375, 6.325, 6.745], [-3.825, 2.718, 6.745], [-3.825, 6.325, 6.745], [-1.275, 2.718, 6.745], [-1.275, 6.325, 6.745], [-8.926, 2.718, 6.745], [-8.926, 6.325, 6.745], [-6.376, 1.793, 8.065], [-6.376, 5.4, 8.065], [-3.825, 1.793, 8.065], [-3.825, 5.4, 8.065], [-1.275, 1.793, 8.065], [-1.275, 5.4, 8.065], [-8.926, 1.793, 8.065], [-8.926, 5.4, 8.065], [-7.651, 0.895, 8.053], [-7.651, 4.502, 8.053], [-5.1, 0.895, 8.053], [-5.1, 4.502, 8.053], [-2.55, 0.895, 8.053], [-2.55, 4.502, 8.053], [0.0, 0.895, 8.053], [0.0, 4.502, 8.053], [-7.651, 0.0, 9.327], [-7.651, 3.607, 9.327], [-5.101, 0.0, 9.327], [-5.101, 3.607, 9.327], [-2.55, 0.0, 9.327], [-2.55, 3.607, 9.327], [0.0, 0.0, 9.327], [0.0, 3.607, 9.327], [-6.376, 2.705, 9.327], [-6.376, 6.312, 9.327], [-3.826, 2.705, 9.327], [-3.826, 6.312, 9.327], [-1.275, 2.705, 9.327], [-1.275, 6.312, 9.327], [-8.926, 2.705, 9.327], [-8.926, 6.312, 9.327], [-6.376, 1.803, 10.592], [-6.372, 5.415, 10.6], [-3.826, 1.798, 10.595], [-3.822, 5.414, 10.608], [-1.277, 1.786, 10.59], [-1.279, 5.407, 10.601], [-8.927, 1.791, 10.588], [-8.924, 5.405, 10.586], [-7.655, 0.895, 10.61], [-7.65, 4.516, 10.605], [-5.101, 0.901, 10.609], [-5.099, 4.52, 10.611], [-2.551, 0.891, 10.614], [-2.549, 4.51, 10.604], [-0.003, 0.887, 10.604], [0.001, 4.513, 10.586], [-7.651, 7.191, 11.902], [-7.66, 3.604, 11.884], [-5.088, 7.2, 11.905], [-5.111, 3.62, 11.895], [-2.531, 7.193, 11.924], [-2.553, 3.585, 11.871], [-10.198, 7.177, 11.89], [-10.209, 3.577, 11.825], [-6.379, 2.749, 11.872], [-6.378, 6.341, 11.895], [-3.824, 2.733, 11.877], [-3.822, 6.322, 11.918], [-1.261, 2.705, 11.848], [-1.277, 6.294, 11.921], [-8.924, 2.721, 11.857], [-8.942, 6.308, 11.903], [-6.365, 1.759, 13.008], [-6.41, 5.402, 13.131], [-3.792, 1.745, 13.032], [-3.85, 5.338, 13.143], [-1.181, 1.768, 13.087], [-1.306, 5.264, 13.12], [-8.905, 1.757, 13.048], [-8.978, 5.26, 13.02], [-7.618, 0.99, 13.074], [-7.692, 4.576, 13.098], [-5.079, 1.001, 13.068], [-5.158, 4.546, 13.13], [-2.489, 0.984, 13.114], [-2.6, 4.462, 13.115], [-10.129, 0.894, 13.094], [-10.238, 4.429, 13.076], [-12.288, 8.056, 15.189], [-11.336, 12.738, 15.265], [-10.398, 10.23, 14.812], [-14.952, 8.641, 15.119], [-14.009, 6.046, 15.218], [-13.072, 10.744, 15.066], [-17.719, 9.244, 15.019], [-16.683, 6.569, 15.119], [-15.752, 11.261, 15.173], [-19.832, 7.483, 15.132], [-18.541, 11.938, 15.137], [-11.866, 9.628, 17.298], [-10.984, 7.031, 17.358], [-9.971, 11.56, 17.314], [-14.624, 10.207, 17.299], [-13.754, 7.658, 17.382], [-12.802, 12.218, 17.39], [-17.39, 10.799, 17.293], [-16.516, 8.265, 17.37], [-15.603, 12.867, 17.351], [-19.326, 8.958, 17.322], [-18.399, 6.35, 17.255], [-11.573, 11.152, 19.494], [-10.646, 8.529, 19.494], [-9.718, 5.906, 19.494], [-14.355, 11.807, 19.494], [-13.428, 9.184, 19.494], [-12.501, 6.561, 19.494], [-17.138, 12.463, 19.494], [-16.21, 9.84, 19.494], [-15.283, 7.217, 19.494], [-18.992, 10.496, 19.494], [-18.065, 7.873, 19.494], [-12.192, 8.092, 21.707], [-11.264, 12.682, 21.707], [-10.337, 10.059, 21.707], [-14.974, 8.747, 21.707], [-14.046, 6.124, 21.707], [-13.119, 10.714, 21.707], [-17.756, 9.403, 21.707], [-16.828, 6.78, 21.707], [-15.901, 11.37, 21.707], [-19.61, 7.436, 21.707], [-18.683, 12.026, 21.707]]}, "structure_relaxed_by_DFT": {"cell_angstrom": [[0.0, 7.213, 0.0], [-10.201, 0.0, 0.0], [0.0, 0.0, 27.207]], "elements": ["B", "B", "B", "B", "B", "B", "B", "B", "N", "N", "N", "N", "N", "N", "N", "N", "B", "B", "B", "B", "B", "B", "B", "B", "N", "N", "N", "N", "N", "N", "N", "N", "B", "B", "B", "B", "B", "B", "B", "B", "N", "N", "N", "N", "N", "N", "N", "N", "B", "B", "B", "B", "B", "B", "B", "B", "N", "N", "N", "N", "N", "N", "N", "N", "B", "B", "B", "B", "B", "B", "B", "B", "N", "N", "N", "N", "N", "N", "N", "N", "B", "B", "B", "B", "B", "B", "B", "B", "N", "N", "N", "N", "N", "N", "N", "N", "B", "B", "B", "B", "B", "B", "B", "B", "N", "N", "N", "N", "N", "N", "N", "N", "Ir", "Ir", "Ir", "Ir", "Ir", "Ir", "Ir", "Ir", "Ir", "Ir", "Ir", "Ir", "Ir", "Ir", "Ir", "Ir", "Ir", "Ir", "Ir", "Ir", "Ir", "Ir", "Ir", "Ir", "Ir", "Ir", "Ir", "Ir", "Ir", "Ir", "Ir", "Ir", "Ir", "Ir", "Ir", "Ir", "Ir", "Ir", "Ir", "Ir", "Ir", "Ir", "Ir", "Ir"], "positions_angstrom": [[-6.375, 1.615, 5.712], [-6.375, 5.222, 5.712], [-3.825, 1.615, 5.712], [-3.825, 5.222, 5.712], [-1.275, 1.615, 5.712], [-1.275, 5.222, 5.712], [-8.925, 1.615, 5.712], [-8.925, 5.222, 5.712], [-7.65, 0.953, 5.5], [-7.65, 4.559, 5.5], [-5.1, 0.953, 5.5], [-5.1, 4.559, 5.5], [-2.55, 0.953, 5.5], [-2.55, 4.559, 5.5], [-10.201, 0.953, 5.5], [-10.201, 4.559, 5.5], [-7.651, 7.201, 6.72], [-7.651, 3.594, 6.72], [-5.1, 7.201, 6.72], [-5.1, 3.594, 6.72], [-2.55, 7.201, 6.72], [-2.55, 3.594, 6.72], [-10.201, 7.201, 6.72], [-10.201, 3.594, 6.72], [-6.375, 2.718, 6.745], [-6.375, 6.325, 6.745], [-3.825, 2.718, 6.745], [-3.825, 6.325, 6.745], [-1.275, 2.718, 6.745], [-1.275, 6.325, 6.745], [-8.926, 2.718, 6.745], [-8.926, 6.325, 6.745], [-6.376, 1.793, 8.065], [-6.376, 5.4, 8.065], [-3.825, 1.793, 8.065], [-3.825, 5.4, 8.065], [-1.275, 1.793, 8.065], [-1.275, 5.4, 8.065], [-8.926, 1.793, 8.065], [-8.926, 5.4, 8.065], [-7.651, 0.895, 8.053], [-7.651, 4.502, 8.053], [-5.1, 0.895, 8.053], [-5.1, 4.502, 8.053], [-2.55, 0.895, 8.053], [-2.55, 4.502, 8.053], [0.0, 0.895, 8.053], [0.0, 4.502, 8.053], [-7.651, 0.0, 9.327], [-7.651, 3.607, 9.327], [-5.101, 0.0, 9.327], [-5.101, 3.607, 9.327], [-2.55, 0.0, 9.327], [-2.55, 3.607, 9.327], [0.0, 0.0, 9.327], [0.0, 3.607, 9.327], [-6.376, 2.705, 9.327], [-6.376, 6.312, 9.327], [-3.826, 2.705, 9.327], [-3.826, 6.312, 9.327], [-1.275, 2.705, 9.327], [-1.275, 6.312, 9.327], [-8.926, 2.705, 9.327], [-8.926, 6.312, 9.327], [-6.376, 1.8, 10.597], [-6.373, 5.415, 10.608], [-3.826, 1.794, 10.6], [-3.822, 5.413, 10.617], [-1.278, 1.785, 10.596], [-1.278, 5.404, 10.609], [-8.926, 1.788, 10.594], [-8.925, 5.402, 10.593], [-7.653, 0.896, 10.61], [-7.65, 4.516, 10.606], [-5.1, 0.901, 10.61], [-5.1, 4.52, 10.609], [-2.55, 0.889, 10.613], [-2.549, 4.51, 10.601], [-0.002, 0.886, 10.602], [0.002, 4.509, 10.59], [-7.647, 7.191, 11.904], [-7.664, 3.604, 11.893], [-5.085, 7.202, 11.915], [-5.114, 3.618, 11.897], [-2.53, 7.187, 11.93], [-2.554, 3.584, 11.87], [-10.199, 7.173, 11.894], [-10.21, 3.572, 11.838], [-6.38, 2.746, 11.871], [-6.378, 6.345, 11.897], [-3.823, 2.731, 11.87], [-3.823, 6.322, 11.922], [-1.26, 2.7, 11.85], [-1.277, 6.288, 11.923], [-8.921, 2.715, 11.862], [-8.94, 6.311, 11.901], [-6.355, 1.777, 13.017], [-6.417, 5.405, 13.134], [-3.773, 1.766, 13.036], [-3.858, 5.345, 13.158], [-1.179, 1.773, 13.085], [-1.311, 5.267, 13.132], [-8.903, 1.752, 13.041], [-8.986, 5.282, 13.034], [-7.607, 0.996, 13.098], [-7.705, 4.578, 13.091], [-5.064, 1.022, 13.079], [-5.169, 4.542, 13.115], [-2.479, 0.986, 13.108], [-2.607, 4.457, 13.104], [-10.126, 0.896, 13.088], [-10.24, 4.424, 13.083], [-12.298, 8.056, 15.162], [-11.362, 12.751, 15.257], [-10.412, 10.245, 14.854], [-14.978, 8.632, 15.125], [-14.024, 6.071, 15.21], [-13.081, 10.752, 15.045], [-17.707, 9.247, 15.035], [-16.704, 6.61, 15.098], [-15.77, 11.285, 15.148], [-19.838, 7.476, 15.09], [-18.511, 11.931, 15.125], [-11.865, 9.66, 17.244], [-10.987, 7.051, 17.324], [-9.964, 11.594, 17.284], [-14.616, 10.239, 17.256], [-13.753, 7.68, 17.348], [-12.828, 12.238, 17.365], [-17.39, 10.823, 17.261], [-16.514, 8.284, 17.335], [-15.635, 12.893, 17.322], [-19.35, 8.995, 17.269], [-18.426, 6.391, 17.216], [-11.591, 11.184, 19.45], [-10.664, 8.561, 19.45], [-9.736, 5.938, 19.45], [-14.373, 11.84, 19.45], [-13.446, 9.217, 19.45], [-12.518, 6.594, 19.45], [-17.155, 12.495, 19.45], [-16.228, 9.872, 19.45], [-15.301, 7.249, 19.45], [-19.01, 10.528, 19.45], [-18.083, 7.905, 19.45], [-12.209, 8.124, 21.664], [-11.282, 12.714, 21.664], [-10.355, 10.091, 21.664], [-14.992, 8.779, 21.664], [-14.064, 6.156, 21.664], [-13.137, 10.747, 21.664], [-17.774, 9.435, 21.664], [-16.846, 6.812, 21.664], [-15.919, 11.402, 21.664], [-19.628, 7.468, 21.664], [-18.701, 12.058, 21.664]]}, "run_times": ["search of a film's placings with PET-MAD (156 atoms): 101 s on 16 vCPUs (AMD EPYC).", "r²SCAN+rVV10 relaxation of a slab, 5 runs (44 to 156 atoms): 40 to 528 s each on 16 vCPUs (AMD EPYC).", "r²SCAN+rVV10 levels of a slab (156 atoms): 105 s on 16 vCPUs (AMD EPYC)."]}